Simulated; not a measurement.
{"film": "amorphous In–Ga oxide (In:Ga = 1:1)", "defect": "two H in an oxygen vacancy", "method": "Plane-wave PAW DFT in VASP 6.6.1, with the potentials In_d, Ga_d_GW, Zn, O and H, at 450 eV, in a periodic amorphous cell of about 72 metal atoms, made self-consistent at the one k-point (¼, ¼, ¼). Each run begins with a rough one in PBEsol, which in a charged cell gives a BRMIX warning, as it starts from neutral atoms. Every run is a single point at a structure that r²SCAN relaxed in our DFT code, in a cell that a learned potential had quenched. A defect's structure is a minimum from a search about one site. It needn't be the lowest there, nor its charge the stable one. The cell has one defect for about 100 O, and a uniform background cancels any charge. Its O are matched to the perfect film's by the least movement, which also names any vacant site, and a distance from the defect is from the nearest of that site and its H. r²SCAN and LAK are meta-GGAs, and HSE06 is a screened hybrid. A quadrupole coupling, as NMR sees it, is C_Q = eQV_zz/h, where V_zz is the largest principal value in size of the electric field gradient at the nucleus, with the atoms at rest and no spin. η is that tensor's asymmetry, from 0 to 1, and near 1 the sign of C_Q means little. Q is 2.85783 for ²H, −25.58 for ¹⁷O, 772 for ¹¹⁵In, 107 for ⁷¹Ga and 122 for ⁶⁷Zn, in mb (Pyykkö, Mol. Phys. 116, 1328, 2018), the last good to 8%. The cores are frozen, so their polarisation is left out. The atoms described are any H, any hydroxyl's O, the nearest metal to any H on metal and, where electrons are trapped, the nearby metal or pair of metals whose spheres gain most s electrons in r²SCAN. Beside an H, those must also match the metals that hold the electrons in our DFT code. If that leaves no O or no metal, the most changed one is added, which is that within 4 Å whose 1s level the defect moves most, up or down. In, Ga and Zn count as bonded to O within 2.65, 2.35 and 2.5 Å, and to H within 2.45, 2.2 and 2.25, and H to O within 1.3.", "film's_making": "The film is modelled by 8 cubic, periodic and stoichiometric cells of 180 atoms, with no surface and no hydrogen of their own. A learned potential cooled each from a melt, at 10 K/ps from 1,900 to 700 K, at no pressure. r²SCAN relaxed the cells to zero pressure, though a cube keeps a shear stress of about 1 GPa, and aged them: it put a vacancy (neutral, and +2) or a proton at each O, or a hydride beside each metal atom, relaxed, undid that and relaxed again, and kept any form that was over 0.04 eV lower with no O–O or metal–metal bond. A wider search can still find lower ones. A sputtered or ALD film isn't made so, and its structure may differ.", "known_errors": "Against PySCF's r²SCAN with all electrons in 11 small molecules, the gradients at In, Ga and Zn were on average 10 to 12% too small with the usual potentials, and 2 to 4% with semicore ones, which free the next s and p shells. With either they were about 4% too small at O, and 3% too large at H. In four cells of amorphous InGaZnO₄, semicore potentials raised In's by 10%, Ga's by 9% and Zn's by 4%. No value here is corrected for that. In five defects' cells with the usual potentials, a cutoff of 600 eV or four k-points moved an element's in r²SCAN by under 1% on average. No larger cell was tried, and no second code has repeated a film.", "lab_check": "Against seven measured couplings of Zn, Ga and O in crystalline oxides and hydroxides, r²SCAN's median miss was 20%, which misses our bar of 15%, LAK's 20% and HSE06's 18%. r²SCAN's were 20 to 26% too small at three Ga, 43% at the one Zn, and up to 17% too large at three O. With semicore potentials, which we tried afterwards, its median miss was 18%. We found none at In or H, or in a film.", "series": "Quadrupole couplings: pairs of H in oxygen vacancies in amorphous In–Ga oxide (In:Ga = 1:1)", "cell": {"name": "cell 6, site 79", "atoms_with_no_defect": "In36 Ga36 O108", "side_Å": 13.23, "film's_density_g/cm³": 6.02}, "charge": "0", "hydrogen_is": "two H on metals", "metals_about_the_vacant_site_in_the_perfect_film": "In3Ga", "atoms_within_4_Å_of_the_defect_or_described_below,_by_their_numbers_in_this_cell,_xyz_in_Å": "the vacant site: -1.62 0.67 -0.01; H 179: 0.00 0.00 0.00; H 180: -2.11 0.99 -0.47; In 29: -3.47 2.15 -0.65; In 8: -0.03 1.65 0.93; In 15: -1.13 -0.43 -1.52; O 117: -1.13 0.45 2.21; Ga 62: -1.69 -1.19 1.48; O 116: -2.35 -1.75 -0.25; O 95: 0.28 -2.03 -1.60; O 119: -2.15 3.20 -2.01; O 137: 0.85 2.37 -0.94; O 166: 2.52 -0.10 -1.12; O 168: -4.52 0.97 0.89; O 158: -2.45 -0.20 -3.08; O 163: -0.33 -2.40 1.72; Ga 55: 1.58 -1.04 -2.38; O 129: -0.87 3.58 0.89; O 165: 0.30 0.19 -3.13; Ga 56: 2.58 1.80 -1.07; In 6: 0.72 -3.30 0.01; O 153: -5.07 1.73 -1.94; O 74: 1.58 2.11 2.15; O 150: -3.28 -1.13 2.36; O 122: -3.88 4.01 0.13; O 88: 2.49 -2.37 1.11; In 28: -0.40 4.15 -1.21; In 4: 1.50 -1.98 2.85; In 35: -4.87 -1.19 0.99; O 111: -5.38 -0.98 -1.07; In 33: -4.16 -1.35 -2.78", "nuclei": [{"nucleus": "²H of atom 179", "is": "an H on metal", "neighbours_(and_how_many_O_each_metal_has)": "In at 1.90 Å (4 O), In at 1.94 Å (4 O); nearest O at 2.52 and 2.60 Å", "C_Q_MHz": {"r²SCAN": 0.047, "LAK": 0.049, "HSE06": 0.049}, "η": {"r²SCAN": 0.26, "LAK": 0.24, "HSE06": 0.27}}, {"nucleus": "²H of atom 180", "is": "an H on metal", "neighbours_(and_how_many_O_each_metal_has)": "In at 1.80 Å (4 O), In at 2.02 Å (4 O); nearest O at 2.69 and 2.76 Å", "C_Q_MHz": {"r²SCAN": 0.064, "LAK": 0.066, "HSE06": 0.065}, "η": {"r²SCAN": 0.24, "LAK": 0.23, "HSE06": 0.24}}, {"nucleus": "¹⁷O of atom 88", "is": "the most changed O within 4 Å", "neighbours_(and_how_many_O_each_metal_has)": "In at 2.05 Å (4 O), In at 2.28 Å (6 O), In at 2.29 Å (6 O), In at 2.56 Å (7 O)", "from_the_defect_Å": 3.61, "in_the_perfect_film": "In at 2.05 Å (4 O), In at 2.19 Å (5 O), In at 2.22 Å (6 O)", "moved_from_there_Å": 0.18, "in_the_perfect_film_in_r²SCAN": {"C_Q_MHz": -3.9, "η": 0.62}, "C_Q_MHz": {"r²SCAN": -3.67, "LAK": -3.38, "HSE06": -3.87}, "η": {"r²SCAN": 0.72, "LAK": 0.69, "HSE06": 0.73}}, {"nucleus": "¹¹⁵In of atom 8", "is": "the nearest metal to an H on metal", "neighbours": "O at 2.07, 2.07, 2.10 and 2.19 Å; H at 1.90 Å; nearest metal Ga at 3.29 Å", "from_the_defect_Å": 1.9, "in_the_perfect_film": "O at 2.07, 2.08, 2.08, 2.17 and 2.17 Å; nearest metal Ga at 3.08 Å", "moved_from_there_Å": 0.22, "in_the_perfect_film_in_r²SCAN": {"C_Q_MHz": 232, "η": 0.49}, "C_Q_MHz": {"r²SCAN": -173, "LAK": -170, "HSE06": -181}, "η": {"r²SCAN": 0.95, "LAK": 0.97, "HSE06": 0.94}}, {"nucleus": "¹¹⁵In of atom 29", "is": "the nearest metal to an H on metal", "neighbours": "O at 2.06, 2.10, 2.16 and 2.21 Å; H at 1.80 Å; nearest metal Ga at 3.14 Å", "from_the_defect_Å": 1.8, "in_the_perfect_film": "O at 2.08, 2.10, 2.11, 2.14 and 2.33 Å; nearest metal Ga at 3.16 Å", "moved_from_there_Å": 0.12, "in_the_perfect_film_in_r²SCAN": {"C_Q_MHz": -180, "η": 0.56}, "C_Q_MHz": {"r²SCAN": -183, "LAK": -178, "HSE06": -187}, "η": {"r²SCAN": 0.57, "LAK": 0.57, "HSE06": 0.6}}], "other_atoms_within_4_Å": {"columns": "the atom (and its neighbours), its distance from the defect in Å, C_Q in MHz in the perfect film in r²SCAN, the same here in r²SCAN, LAK and HSE06, and η here in r²SCAN", "rows": ["In 15 (4 O and 2 H, was 5 O) 1.94 272 -240 -237 -250 0.72", "O 117 (In2Ga) 2.29 4.35 6.16 5.71 6.40 0.12", "Ga 62 (4 O, was 5 O) 2.38 -13.2 26.9 26.9 27.5 0.63", "O 116 (InGa2, was In2Ga2) 2.54 -2.29 -4.06 -3.90 -4.17 0.73", "O 95 (In2Ga) 2.60 4.95 4.78 4.44 4.97 0.39", "O 119 (In2Ga) 2.69 5.14 4.42 4.11 4.64 0.53", "O 137 (In2Ga) 2.69 4.66 4.45 4.11 4.64 0.87", "O 166 (InGa2) 2.76 4.11 4.38 4.10 4.55 0.23", "O 168 (In2Ga, was In2Ga2) 2.78 4.51 4.40 4.14 4.60 0.62", "O 158 (In3) 2.88 4.47 4.82 4.41 5.09 0.39", "O 163 (In3Ga, was In2Ga) 2.97 -3.09 -2.89 -2.73 -3.01 0.47", "Ga 55 (4 O) 3.04 -26.1 -27.7 -27.7 -28.9 0.73", "O 129 (In2Ga) 3.14 4.56 4.83 4.52 5.03 0.75", "O 165 (In3Ga) 3.15 2.58 -2.40 -2.22 -2.57 0.88", "Ga 56 (4 O) 3.32 -27.6 -26.0 -26.3 -27.3 0.49", "In 6 (6 O) 3.38 95 109 109 113 0.69", "O 153 (InGa3) 3.38 3.73 3.47 3.29 3.61 0.39", "O 74 (InGa2) 3.40 5.54 5.49 5.06 5.75 0.18", "O 150 (In2Ga) 3.41 -2.17 3.30 3.15 3.46 0.53", "O 122 (InGa2) 3.56 5.07 4.92 4.56 5.14 0.32", "In 28 (6 O) 3.66 -83 -81 -80 -86 0.64", "In 4 (4 O) 3.78 329 387 381 413 0.55", "In 35 (5 O, was 6 O) 3.81 336 373 370 393 0.60", "O 111 (In2Ga2) 3.87 2.20 -2.23 -2.05 -2.41 0.95", "In 33 (5 O) 3.88 -121 126 123 -131 0.99"]}, "run_times": ["r²SCAN ground state, with core levels and field gradients, in VASP, 2 runs (180 to 181 atoms): 466 to 664 s each on 16 vCPUs (AMD EPYC, Intel Xeon).", "LAK ground state, with core levels and field gradients, in VASP (181 atoms): 1,102 s on 16 vCPUs (AMD EPYC).", "HSE06 ground state, with core levels and field gradients, in VASP (181 atoms): 2,464 s on 16 vCPUs (AMD EPYC)."]}